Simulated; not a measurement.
{"formula": "ScVRu2", "space_group": "Fm-3m", "property": "optical response and colour of a metal", "method": {"name": "r²SCAN", "program": "dft", "known_error": "In our tests on 21 metals, its reflectance near 633 nm missed the measured one by 4 percentage points in the median, but by 19 to 28 in copper, TiN and AuAl₂, and in an earlier test by 38 in VN."}, "notes": ["The spectrum is that of independent particles, without local fields or spin–orbit coupling. The free electrons' damping isn't calculated, but taken as 0.1 eV. The transitions between bands are smeared by 0.1 eV, and their lifetimes, which would smooth peaks and dips, are left out.", "A reflectance is a flat surface's at normal incidence, and the colour is that of its mirror reflection in daylight. They and ε are means over polarisations. The film is free-standing and has that mean ε, and the sunlight is AM1.5G. The sphere is far smaller than the wavelength, and a value for a range is a mean over photon energy. The dip is the lowest clear local minimum from 390 to 750 nm, and its place is only rough.", "The lowest plasmon is taken as the first energy at which ε₁ rises through zero with an ε₂ under 2, or under 5 if that zero is sharp. The strongest peak of energy loss can lie far higher. Over 8 eV ε₁ often grazes zero, so the plasmon can be many eV wide, and another zero could have counted. Its energy hasn't been tested against measurement."], "structure": {"cell": {"a": 6.158}, "sites": [["Sc", "4a", 0, 0, 0], ["V", "4b", 0.5, 0.5, 0.5], ["Ru", "8c", 0.25, 0.25, 0.25]], "relaxed_in": "r²SCAN", "starting_structure": "a calculated one from the Materials Project"}, "values": {"unscreened_plasma_energy_of_free_electrons_eV": 3.06, "lowest_plasmon_eV": 10.78, "interband_onset_eV": null, "reflectance_percent": {"450 nm": 66, "550 nm": 58, "633 nm": 63, "650 nm": 64}, "permittivity_at_633_nm": {"ε1": 0.8, "ε2": 36}, "dip_in_reflectance": {"wavelength_nm": 520, "reflectance_percent": 56}, "interband_ε2": {"0.5 eV": 70, "0.75 eV": 43, "1 eV": 34, "1.25 eV": 41, "1.5 eV": 42, "2 eV": 35, "3 eV": 26, "5 eV": 13}, "colour_CIELAB": {"L*": 81, "a*": 5, "b*": -5, "C*": 7}, "sunlight_absorbed_by_an_opaque_piece_percent": 38, "daylight_through_a_10_nm_film_percent": 13, "absorption_of_a_small_sphere_in_water_um2_per_um3": {"400 to 700 nm": 7.9, "700 to 1350 nm": 2.5}, "mean_interband_ε2_from_800_to_2500_nm": 43}, "ground_state": {"method": "r²SCAN", "program": "dft", "energy_above_hull_meV_per_atom": 21, "magnetic_order": "none"}, "notes_on_the_results": {"notes": ["The mean ε₁ first rises through zero at 0.33 eV, but with an ε₂ of 99 that is too damped to count as a plasmon. The lowest zero that is sharp, or has little loss, is the plasmon at 10.78 eV.", "Up to 8 eV, the mean ε₂ of the transitions between bands has local peaks of 51 at 1.7 eV and 41 at 2.6 eV. It is already over 1 at 0.3 eV, the lowest energy that is looked at, so no onset is given. A clear window, in which it stays under 1 just above the plasmon, is looked for only where the plasmon lies under 5 eV.", "Between 0.5 and 5 eV, a small sphere of it in water absorbs with its most prominent peak at 2.33 eV, where its cross-section for each volume is 8.0 μm² per μm³ and ε is 5.3 + 29i. By 5 eV that cross-section has risen further, to 38. The sphere's plasmon needs ε₁ near −3.5 and a small ε₂.", "The remaining notes are on the crystal's structure and ground state.", "The crystal lies 21 meV per atom above another structure of this formula, one from OQMD in space group P4/mmm."]}, "run_times": {"this_property": ["r²SCAN single point with independent-particle optics (4 atoms, 1,024 k-points, 68 bands, k·p interpolation between the k-points): 18 s on 4 vCPUs (AMD EPYC)."]}}